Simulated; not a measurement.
{"formula": "Sc6GeAs3P2", "space_group": "C2/m", "property": "Bader charges", "method": {"name": "r²SCAN, with Bader's analysis of the density", "program": "our DFT code", "known_error": "In our tests on over 100 crystals, our DFT code's and VASP's mean charges of an element differed by 0.01 e in the median, and by about 0.3 e at most, in perchlorates, where our DFT code's match a calculation with all the electrons."}, "notes": ["Sites are numbered by element in the order of the structure's list, and are given only where an element's atoms differ by 0.05 e or more.", "A Bader charge is not an oxidation state: in a salt it's usually smaller, and in an alloy it also counts how the atoms share the space.", "Our own script averages the atoms' charges, and gives any maximum of the density on a bond between two like atoms of a non-metal or metalloid to those atoms.", "Electrons between the atoms, as in an electride, count as an atom's unless the density has a maximum there."], "values": {"mean_charges_e": {"Sc": 1.66, "Ge": -1.57, "As": -1.63, "P": -1.75}, "charges_of_unlike_sites_e": {"Sc1": 1.67, "Sc2": 1.7, "Sc3": 1.62}, "mean_basin_volumes_Å3": {"Sc": 11.0, "Ge": 29.6, "As": 29.4, "P": 28.1}}, "structure": {"cell": {"a": 16.736, "b": 3.816, "c": 7.717, "beta": 103.05}, "sites": [["Sc", "4i", 0.1684, 0, 0.0906], ["Sc", "4i", 0.1693, 0, 0.5794], ["Sc", "4i", 0.4974, 0, 0.7443], ["Ge", "2a", 0, 0, 0], ["As", "2c", 0, 0, 0.5], ["As", "4i", 0.3343, 0, 0.167], ["P", "4i", 0.3327, 0, 0.665]], "relaxed_in": "r²SCAN", "starting_structure": "a calculated one from the Alexandria database"}, "ground_state": {"method": "r²SCAN", "program": "our DFT code", "energy_above_hull_meV_per_atom": 52, "magnetic_order": "none"}, "run_times": {"this_property": ["Our DFT code, r²SCAN single point with Bader charges (12 atoms, 392 k-points): 18 s on 16 vCPUs (AMD EPYC)."]}}